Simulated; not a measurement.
{"formula": "Nb2CoZn3", "space_group": "P6_3/mmc", "property": "magnetic moments under pressure", "method": {"name": "r²SCAN, from cells of slightly less and more volume with the shape and atoms relaxed, at 0 K", "program": "dft", "known_error": "In our tests of r²SCAN on three strongly magnetic metals, the net moment's fall with pressure was within 12% of the measured one in two of them, but three times too small in YFe₂, and in 29 crystals whose d ln m/d ln V was 1 or more, another meta-GGA found no magnetic order in half, and typically differed by a factor of two in the rest."}, "notes": ["The remaining notes are on the crystal's structure and ground state.", "r²SCAN puts the magnetic metals Cr, Fe and Co too low in energy beside many of their compounds, so one that has been made can seem unstable, most of all where that element is among its competing phases.", "r²SCAN can give a metal moments that are too large, or that the real one lacks, and can choose the wrong order."], "values": {"log_moment_slope_with_log_volume": 1.04, "hydrostatic_bulk_modulus_GPa": 163}, "structure": {"cell": {"a": 4.928, "c": 8.17}, "sites": [["Nb", "4f", "1/3", "2/3", 0.0615], ["Co", "2a", 0, 0, 0], ["Zn", "6h", 0.831, 0.662, 0.25]], "relaxed_in": "r²SCAN", "starting_structure": "a calculated one from the Alexandria database"}, "ground_state": {"method": "r²SCAN", "program": "dft", "energy_above_hull_meV_per_atom": 58, "magnetic_order": "antiferromagnetic"}, "notes_on_the_results": {"notes": ["With 2% less and more volume (steps of 0.02 in ln V), and the shape and atoms relaxed, in the same magnetic order, the pressure changes by +3.40 and −3.11 GPa, which is a bulk modulus of 163 GPa. Each 1% of volume changes a by 0.33% and c by 0.35%.", "The integral of the spin density's size, which is 0.41 μB per atom, changes by −2.13% when squeezed and by +2.03% when stretched, so d ln m/d ln V is 1.04."]}, "run_times": {"this_property": ["r²SCAN relaxation in a fixed cell, 5 runs (12 atoms, 600 k-points, spin-polarised): from 33 s (1 step) to 80 s (3 steps) on 16 vCPUs (Intel Xeon), summing to 4.2 min."]}}